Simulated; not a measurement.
{"formula": "Sr7Al3N2", "space_group": "Cmmm", "property": "relaxed structure and formation energy", "method": {"name": "r²SCAN", "program": "dft", "known_error": "On alloys and other crystals with few anions or none in our tests, it missed measured formation enthalpies by 0.05 eV per atom and volumes by 1.5% on average. Its competing phases and elements may have used any of our builds. Put on one zero, their energies agreed within 0.13 meV per atom in nine of ten, but about one magnetic run in fifty ended in another state."}, "notes": ["The hull is built from a list of measured and predicted phases of these elements, in the same method. Most of those were relaxed by a learned potential and then loosely by DFT, which in a few left the potential's cell as it was.", "The states at the Fermi level are averaged over about 0.1 eV.", "A label such as Sr1 counts that element's sites, in the structure's order.", "The formation energy is relative to fcc Sr (ferromagnetic in r²SCAN, unlike the real metal; the moments lower that metal by about 8 meV per Sr atom), fcc Al and N₂ molecules.", "Our list of phases has no other structure of this formula, so none was compared.", "r²SCAN can give a metal moments that are too large, or that the real one lacks, and can choose the wrong order."], "caution": "Some of these results are doubtful; see the notes after them.", "values": {"formation_energy_eV_per_atom": -0.405, "energy_above_hull_meV_per_atom": 182, "cohesive_energy_eV_per_atom": 3.15, "band_gap_eV": 0.0, "states_at_fermi_level_per_eV_per_atom": 0.49, "unenhanced_sommerfeld_coefficient_mJ_per_K2_per_mol_of_atoms": 1.16, "density_g_per_cm3": 3.42, "volume_Å3_per_atom": 29.24, "magnetic_order": "antiferromagnetic", "kind_of_order_is_decided_in_this_method": true, "net_moment_μB_per_formula_unit": 0.0, "dimensions_of_bonding": 3, "is_polar": false, "nearest_neighbours_Å": {"Sr–N": 2.45, "Al–Al": 3.0, "Sr–Al": 3.42}, "neighbours": {"Sr1": "2 N at 2.70 Å (180° apart), 4 Sr at 3.59 Å and 4 Al at 3.68 Å", "Sr2": "1 N at 2.45 Å, 6 Al (2 at 3.42 and 4 at 3.72 Å) and 6 Sr (2 at 3.63, 2 at 3.64 and 2 at 3.68 Å)", "Sr3 and Sr4": "2 N at 2.54 to 2.67 Å (173 to 180° apart), 8 Sr at 3.59 to 3.79 Å and 2 Al at 3.68 to 3.70 Å", "Al1": "12 Sr (8 at 3.68 and 4 at 3.70 Å) [cuboctahedron]", "Al2": "2 Al at 3.00 Å (116° apart) and 6 Sr (2 at 3.42 and 4 at 3.72 Å)", "N": "6 Sr at 2.45 to 2.70 Å [NSr₆ octahedron, uneven bonds, angles 86 to 94°]"}, "lowest_mixture_of_other_formulas": [{"formula": "Sr", "share_of_atoms": 0.488}, {"formula": "AlN", "space_group": "P6_3mc", "share_of_atoms": 0.333, "formation_energy_eV_per_atom": -1.631, "structure_is_from": "the Materials Project"}, {"formula": "Sr8Al7", "space_group": "P2_13", "share_of_atoms": 0.179, "formation_energy_eV_per_atom": -0.244, "structure_is_from": "the Materials Project"}], "energy_above_that_mixture_meV_per_atom": 182}, "structure": {"cell": {"a": 5.069, "b": 25.958, "c": 5.332}, "sites": [["Sr", "2a", 0, 0, 0], ["Sr", "4i", 0, 0.1985, 0], ["Sr", "4i", 0, 0.4021, 0], ["Sr", "4j", 0, 0.1037, 0.5], ["Al", "2c", 0.5, 0, 0.5], ["Al", "4j", 0, 0.2808, 0.5], ["N", "4i", 0, 0.104, 0]], "relaxed_in": "r²SCAN", "before_relaxation": {"source": "a guess, made by putting other elements into a structure that a learned potential had relaxed, and scaling its cell", "space_group": "Cmmm", "cell": {"a": 5.235, "b": 26.006, "c": 5.207}, "sites": [["Sr", "2a", 0, 0, 0], ["Sr", "4i", 0, 0.1984, 0], ["Sr", "4i", 0, 0.3992, 0], ["Sr", "4j", 0, 0.1013, 0.5], ["Al", "2c", 0.5, 0, 0.5], ["Al", "4j", 0, 0.2887, 0.5], ["N", "4i", 0, 0.104, 0]]}}, "notes_on_the_results": {"notes": ["DFT reaches this structure both by itself and after a learned potential has taken the relaxation's first steps. No distortion of lower symmetry was looked for, except any that an order of spins or orbitals brings, so the crystal may be unstable against one.", "In its magnetic order, a distortion shifts atoms by up to 0.01 Å, which is averaged out in the structure that is given."]}, "run_times": {"relaxation_and_ground_state": ["The learned potential PET-MAD, first guess at the structure, which DFT may not use (12 atoms): 14 s on 4 vCPUs (AMD EPYC).", "r²SCAN single point, 4 runs (12 atoms): from 14 s (100 k-points, light settings) to 29 s (36 k-points, spin-polarised) on 4 vCPUs (AMD EPYC), summing to 88 s.", "r²SCAN single point, 8 runs (spin-polarised, light settings): from 11 s (12 atoms, 120 k-points) to 27 s (24 atoms, 50 k-points) on 16 vCPUs (AMD EPYC), summing to 2.3 min.", "r²SCAN relaxation, 6 runs (spin-polarised): from 24 s (12 atoms, 48 k-points, 8 steps) to 1.9 min (24 atoms, 120 k-points, 8 steps) on 16 vCPUs (AMD EPYC), summing to 5.0 min.", "r²SCAN single point with band energies (24 atoms, 120 k-points, bands at 124 k-points, spin-polarised): 75 s on 16 vCPUs (AMD EPYC).", "Together these used 2.4 vCPU-hours."]}}